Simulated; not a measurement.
{"formula": "C15H22AlNO", "space_group": "P-1", "property": "electric field gradients and quadrupole couplings", "method": {"name": "r²SCAN+rVV10", "program": "dft", "known_error": "In our tests on 74 crystals, 83 quadrupole couplings of various elements lay typically 10% from the measured ones, and within 25% four times in five, though small ones can be far off."}, "notes": ["The gradients are for atoms at rest. Vzz is the tensor's principal value of largest size. A coupling is the size of eQVzz/h, for the isotope's tabulated quadrupole moment Q (Stone, IAEA, INDC(NDS)-0833, 2021). A site's number counts its element's sites in the structure's order.", "Our tests had no ²H, and no ¹⁴N in a molecule. Where water or a CH₃, NH₃ or NH₄ group turns, a measured coupling is an average, and can be far smaller.", "The remaining notes are on the crystal's structure and ground state.", "In a crystal of molecules, the gap in r²SCAN+rVV10 was typically 35 to 45% narrower than by G₀W₀ in our tests."], "caution": "Some of these results are doubtful; see the notes after them.", "values": {"sites": {"N": {"Vzz_1e21_V_per_m2": -9.19, "asymmetry": 0.17, "isotope": "14N", "quadrupole_coupling_size_MHz": 4.54, "highest_NQR_line_MHz": 3.6}, "H1": {"Vzz_1e21_V_per_m2": 2.89, "asymmetry": 0.06, "isotope": "2H", "quadrupole_coupling_size_MHz": 0.2, "highest_NQR_line_MHz": 0.153}, "H2": {"Vzz_1e21_V_per_m2": 2.87, "asymmetry": 0.07, "isotope": "2H", "quadrupole_coupling_size_MHz": 0.199, "highest_NQR_line_MHz": 0.152}, "H3": {"Vzz_1e21_V_per_m2": 2.78, "asymmetry": 0.02, "isotope": "2H", "quadrupole_coupling_size_MHz": 0.192, "highest_NQR_line_MHz": 0.145}, "H4": {"Vzz_1e21_V_per_m2": 2.92, "asymmetry": 0.06, "isotope": "2H", "quadrupole_coupling_size_MHz": 0.202, "highest_NQR_line_MHz": 0.154}, "H5": {"Vzz_1e21_V_per_m2": 2.7, "asymmetry": 0.02, "isotope": "2H", "quadrupole_coupling_size_MHz": 0.186, "highest_NQR_line_MHz": 0.141}, "H6": {"Vzz_1e21_V_per_m2": 2.8, "asymmetry": 0.04, "isotope": "2H", "quadrupole_coupling_size_MHz": 0.194, "highest_NQR_line_MHz": 0.147}, "H7": {"Vzz_1e21_V_per_m2": 2.72, "asymmetry": 0.06, "isotope": "2H", "quadrupole_coupling_size_MHz": 0.188, "highest_NQR_line_MHz": 0.144}, "H8": {"Vzz_1e21_V_per_m2": 2.86, "asymmetry": 0.08, "isotope": "2H", "quadrupole_coupling_size_MHz": 0.198, "highest_NQR_line_MHz": 0.152}, "H9": {"Vzz_1e21_V_per_m2": 2.84, "asymmetry": 0.01, "isotope": "2H", "quadrupole_coupling_size_MHz": 0.196, "highest_NQR_line_MHz": 0.147}, "H10": {"Vzz_1e21_V_per_m2": 2.74, "asymmetry": 0.08, "isotope": "2H", "quadrupole_coupling_size_MHz": 0.189, "highest_NQR_line_MHz": 0.146}, "H11": {"Vzz_1e21_V_per_m2": 2.8, "asymmetry": 0.02, "isotope": "2H", "quadrupole_coupling_size_MHz": 0.194, "highest_NQR_line_MHz": 0.147}, "H12": {"Vzz_1e21_V_per_m2": 2.81, "asymmetry": 0.03, "isotope": "2H", "quadrupole_coupling_size_MHz": 0.194, "highest_NQR_line_MHz": 0.147}, "H13": {"Vzz_1e21_V_per_m2": 2.75, "asymmetry": 0.02, "isotope": "2H", "quadrupole_coupling_size_MHz": 0.19, "highest_NQR_line_MHz": 0.143}, "H14": {"Vzz_1e21_V_per_m2": 2.75, "asymmetry": 0.05, "isotope": "2H", "quadrupole_coupling_size_MHz": 0.19, "highest_NQR_line_MHz": 0.145}, "H15": {"Vzz_1e21_V_per_m2": 2.87, "asymmetry": 0.08, "isotope": "2H", "quadrupole_coupling_size_MHz": 0.198, "highest_NQR_line_MHz": 0.153}, "H16": {"Vzz_1e21_V_per_m2": 2.76, "asymmetry": 0.02, "isotope": "2H", "quadrupole_coupling_size_MHz": 0.191, "highest_NQR_line_MHz": 0.144}, "H17": {"Vzz_1e21_V_per_m2": 2.63, "asymmetry": 0.08, "isotope": "2H", "quadrupole_coupling_size_MHz": 0.182, "highest_NQR_line_MHz": 0.14}, "H18": {"Vzz_1e21_V_per_m2": 2.83, "asymmetry": 0.04, "isotope": "2H", "quadrupole_coupling_size_MHz": 0.195, "highest_NQR_line_MHz": 0.148}, "H19": {"Vzz_1e21_V_per_m2": 2.81, "asymmetry": 0.02, "isotope": "2H", "quadrupole_coupling_size_MHz": 0.194, "highest_NQR_line_MHz": 0.147}, "H20": {"Vzz_1e21_V_per_m2": 2.91, "asymmetry": 0.07, "isotope": "2H", "quadrupole_coupling_size_MHz": 0.201, "highest_NQR_line_MHz": 0.154}, "H21": {"Vzz_1e21_V_per_m2": 2.89, "asymmetry": 0.06, "isotope": "2H", "quadrupole_coupling_size_MHz": 0.2, "highest_NQR_line_MHz": 0.153}, "H22": {"Vzz_1e21_V_per_m2": 2.86, "asymmetry": 0.06, "isotope": "2H", "quadrupole_coupling_size_MHz": 0.198, "highest_NQR_line_MHz": 0.151}, "Al": {"Vzz_1e21_V_per_m2": 6.25, "asymmetry": 0.54, "Vzz_axis": "towards a neighbouring O", "isotope": "27Al", "quadrupole_coupling_size_MHz": 22.1, "highest_NQR_line_MHz": 6.32}, "C1": {"Vzz_1e21_V_per_m2": -2.06, "asymmetry": 0.06}, "C2": {"Vzz_1e21_V_per_m2": 0.57, "asymmetry": 0.49}, "C3": {"Vzz_1e21_V_per_m2": 2.31, "asymmetry": 0.19}, "C4": {"Vzz_1e21_V_per_m2": 3.11, "asymmetry": 0.44}, "C5": {"Vzz_1e21_V_per_m2": 0.87, "asymmetry": 0.94}, "C6": {"Vzz_1e21_V_per_m2": 5.46, "asymmetry": 0.09}, "C7": {"Vzz_1e21_V_per_m2": 2.88, "asymmetry": 0.61}, "C8": {"Vzz_1e21_V_per_m2": -2.77, "asymmetry": 0.08}, "C9": {"Vzz_1e21_V_per_m2": -4.66, "asymmetry": 0.21}, "C10": {"Vzz_1e21_V_per_m2": 1.02, "asymmetry": 0.75}, "C11": {"Vzz_1e21_V_per_m2": 5.55, "asymmetry": 0.11}, "C12": {"Vzz_1e21_V_per_m2": 3.12, "asymmetry": 0.43}, "C13": {"Vzz_1e21_V_per_m2": 2.18, "asymmetry": 0.23}, "C14": {"Vzz_1e21_V_per_m2": 0.61, "asymmetry": 0.65}, "C15": {"Vzz_1e21_V_per_m2": -2.09, "asymmetry": 0.04}, "O": {"Vzz_1e21_V_per_m2": -19.4, "asymmetry": 0.66, "isotope": "17O", "quadrupole_coupling_size_MHz": 12.0, "highest_NQR_line_MHz": 3.35}}}, "structure": {"cell": {"a": 7.658, "b": 7.877, "c": 12.502, "alpha": 71.16, "beta": 86.02, "gamma": 82.74}, "sites": [["N", "2i", 0.2462, 0.4795, 0.4999], ["H", "2i", -0.0241, 0.7443, 0.8422], ["H", "2i", 0.0582, 0.0185, 0.2016], ["H", "2i", 0.0348, 0.2089, 0.5589], ["H", "2i", 0.0665, 0.8714, 0.7118], ["H", "2i", 0.0671, 0.3987, 0.9318], ["H", "2i", 0.1125, 0.1312, 0.4436], ["H", "2i", 0.0991, 0.2712, 0.7333], ["H", "2i", 0.1599, 0.3662, 0.2728], ["H", "2i", 0.1813, 0.5501, 0.7413], ["H", "2i", 0.21, 0.1051, 0.0374], ["H", "2i", 0.2338, 0.789, 0.5637], ["H", "2i", 0.255, 0.1178, 0.5524], ["H", "2i", 0.2697, 0.4598, 0.9616], ["H", "2i", 0.3286, 0.2331, 0.7029], ["H", "2i", 0.3445, 0.8501, 0.2894], ["H", "2i", 0.3987, 0.4547, 0.7789], ["H", "2i", 0.4207, 0.1647, 0.9749], ["H", "2i", 0.4128, 0.8633, 0.4701], ["H", "2i", 0.4394, 0.6579, 0.5845], ["H", "2i", 0.4095, 0.1196, 0.1773], ["H", "2i", 0.4784, 0.8518, 0.7124], ["H", "2i", 0.5265, 0.6693, 0.8352], ["Al", "2i", 0.2554, 0.8722, 0.876], ["C", "2i", 0.0396, 0.8667, 0.7999], ["C", "2i", 0.1465, 0.2001, 0.5009], ["C", "2i", 0.1978, 0.4483, 0.3201], ["C", "2i", 0.1977, 0.3842, 0.4376], ["C", "2i", 0.21, 0.3816, 0.9188], ["C", "2i", 0.2309, 0.2647, 0.7631], ["C", "2i", 0.2502, 0.6196, 0.2636], ["C", "2i", 0.2504, 0.6926, 0.144], ["C", "2i", 0.2497, 0.759, 0.041], ["C", "2i", 0.2604, 0.4309, 0.7928], ["C", "2i", 0.2789, 0.1843, 0.9626], ["C", "2i", 0.2986, 0.6426, 0.4466], ["C", "2i", 0.3026, 0.7173, 0.3295], ["C", "2i", 0.3502, 0.7444, 0.5198], ["C", "2i", 0.4836, 0.8145, 0.8047], ["O", "2i", 0.2469, 0.1159, 0.8705]], "relaxed_in": "r²SCAN+rVV10", "starting_structure": "a measured one from the Crystallography Open Database"}, "ground_state": {"method": "r²SCAN+rVV10", "program": "dft", "energy_above_hull_meV_per_atom": 244, "magnetic_order": "none"}, "notes_on_the_results": {"notes": ["By Löwdin's projections, Al's p orbital along the axis of Vzz holds 0.29 electrons, and the two across it 0.50 each on average. These counts move charge from anions to cations, so they compare only between sites with like neighbours, and to about 0.03 electron. In our tests such counts followed large changes of a gradient, but not always those of about 10%.", "Where the asymmetry is near 1, Vzz's sign and axis say little.", "The remaining notes are on the crystal's structure and ground state.", "Its volume ends 7% smaller than in the measured structure from which it began. The calculation leaves out thermal and zero-point expansion."]}, "run_times": {"this_property": ["r²SCAN+rVV10 single point with electric field gradients (80 atoms, 72 k-points): 27 s on 16 vCPUs (AMD EPYC).", "r²SCAN+rVV10 single point (80 atoms, 72 k-points): 51 s on 16 vCPUs (AMD EPYC).", "Together these used 21 vCPU-minutes."]}}